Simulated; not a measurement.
{"material": "GaN with Mg on 6.25% of the cation sites and W on 2.08% of the cation sites, stress-free", "series": ["GaN with 3n Mg on cation sites and n W on cation sites, in a cell of 48 formula units, stress-free: the number n changes"], "method": "Plane-wave PAW DFT in our DFT code, with static nuclei, in a neutral periodic cell of 48 formula units, Ga44Mg3WN48. Structures were searched with the learned potential PET-MAD, which also proposed the steps, and relaxed on r²SCAN+rVV10's forces at the k-point (¼, ¼, ¼). Values in r²SCAN, PBEsol and LDA are each relaxed again in that functional, on its own lattice, and HSE06's are single points on the r²SCAN+rVV10 structures. Energies, gaps and charges are taken on four k-points that include Γ, after a search for lower electronic states, which also tries spin in the main method, and in the others if the gap is narrow. A gap is between the last filled and the first empty level there, a defect's included. The smooth cutoff is centred at 570 eV, or 510 eV in HSE06. The cell's size and c/a are free, and it keeps its hexagonal or cubic shape. The cations are in one fixed quasi-random arrangement. Coordinations are Hoppe's effective ones, with their weighted bond lengths. The layered structure is the wurtzite's own cell, relaxed with each column's mean buckling held at zero, so it needn't be a minimum. Rock salt and zinc blende have a quasi-random arrangement of their own. Two cells' levels are lined up by the mean electrostatic potential at their N atoms. There is no vibrational, surface or interface energy.", "known_errors": ["The checks against measurements give mean differences, for r²SCAN+rVV10 unless another method is named. Our marks were set beforehand. A value's is in brackets, and changes between compositions or stresses have to be within 50% of their size, with 80% going the right way.", "The lattice constant a, against AlScN and GaScN films: 0.8% off on 13 values (mark 1%); the changes are 31% off; 9 of 9 go the right way. This met our marks.", "The ratio c/a, against AlScN, AlBN, GaScN and ZnMgO films: 0.9% off on 20 values (mark 1.5%); the changes are 33% off; 12 of 12 go the right way. This met our marks.", "The HSE06 gap, against AlScN, AlBN, AlYN and ZnMgO films: 12% off on 13 values (mark 10%); the changes are 39% off; 7 of 8 go the right way. This missed our marks.", "The dopant's share past which rock salt is lower than wurtzite, against where it first appears in films: 33% off on 4 values (mark 25%). This missed our marks. It's 49% against 35 to 40% in AlScN, 37% against 58% in ZnMgO, and 19% against 30% in AlCrN.", "Other dopants weren't checked, nor the effects of vacancies or strain.", "VASP's r²SCAN+rVV10 differs by 1% on 7 energies (of 339 meV per formula unit on average).", "In undoped crystals, on 33 energies (of 350 meV per formula unit on average), the differences from the RPA are 3% for r²SCAN+rVV10, 5% for r²SCAN, 9% for PBEsol, 6% for LDA and 4% for HSE06.", "A doped cell's stress-free phases are searched twice, the second time harder. So a lower form may remain.", "Another quasi-random arrangement of the dopants changed 36 energies between phases by 5% on average, and 27 meV per formula unit at most."], "energy_over_the_wurtzite_phase_meV_per_formula_unit": {"layered hexagonal (held flat)": {"r²SCAN+rVV10": 412.8, "r²SCAN": 420.0, "PBEsol": 392.2, "LDA": 406.1, "HSE06": 415.7, "methods_agree_on_the_sign": "yes"}, "rock salt": {"r²SCAN+rVV10": 758.5, "r²SCAN": 813.7, "PBEsol": 727.2, "LDA": 740.6, "HSE06": 821.7, "methods_agree_on_the_sign": "yes"}, "zinc blende": {"r²SCAN+rVV10": 8.3, "r²SCAN": 8.7, "PBEsol": 6.2, "LDA": 5.2, "HSE06": 13.1, "methods_agree_on_the_sign": "yes"}}, "lowest_of_these": {"r²SCAN+rVV10": "wurtzite", "r²SCAN": "wurtzite", "PBEsol": "wurtzite", "LDA": "wurtzite", "HSE06": "wurtzite"}, "changes": {"from": "GaN, stress-free", "the layered hexagonal (held flat) phase's energy over the wurtzite phase's, in meV per formula unit": {"r²SCAN+rVV10": -77.4, "r²SCAN": -75.4, "PBEsol": -75.9, "LDA": -80.9, "HSE06": -74.0, "methods_agree_on_the_sign": "yes"}, "the rock salt phase's energy over the wurtzite phase's, in meV per formula unit": {"r²SCAN+rVV10": -132.8, "r²SCAN": -133.4, "PBEsol": -133.3, "LDA": -140.0, "HSE06": -133.4, "methods_agree_on_the_sign": "yes"}, "the zinc blende phase's energy over the wurtzite phase's, in meV per formula unit": {"r²SCAN+rVV10": -5.4, "r²SCAN": -5.3, "PBEsol": -5.4, "LDA": -5.6, "HSE06": -5.8, "methods_agree_on_the_sign": "yes"}, "the wurtzite phase's gap, in eV": {"r²SCAN+rVV10": -0.57, "r²SCAN": -0.54, "PBEsol": -0.39, "LDA": -0.69, "HSE06": -0.66, "methods_agree_on_the_sign": "yes"}, "the wurtzite phase's last filled and first empty levels, in eV": {"HSE06": [0.16, -0.5]}}, "phases": {"wurtzite": {"search": "PET-MAD relaxed 51 starts, of which 51 kept this phase, and r²SCAN+rVV10 refined 2.", "r²SCAN+rVV10": {"a_A": 3.195, "c_A": 5.184, "c_over_a": 1.623, "mean_u": 0.3778, "least_and_most_buckling_of_a_column_A": [0.55, 0.68], "volume_per_cation_site_A3": 22.91, "by_element": {"Ga": {"coordination": 3.9, "bond_A": 1.944, "bader_charge_e": 1.66}, "Mg": {"coordination": 3.9, "bond_A": 2.037, "bader_charge_e": 1.7}, "W": {"coordination": 4.0, "bond_A": 1.874, "bader_charge_e": 2.49}, "N": {"coordination": 3.9, "bond_A": 1.948, "bader_charge_e": -1.68}}}, "r²SCAN": {"a_A": 3.202, "c_A": 5.196}, "PBEsol": {"a_A": 3.201, "c_A": 5.196}, "LDA": {"a_A": 3.171, "c_A": 5.15}, "gap_eV": {"r²SCAN+rVV10": 1.8, "r²SCAN": 1.82, "PBEsol": 1.5, "LDA": 1.44, "HSE06": 2.6}}, "layered hexagonal (held flat)": {"r²SCAN+rVV10": {"a_A": 3.322, "c_A": 4.669, "c_over_a": 1.406, "mean_u": 0.5, "least_and_most_buckling_of_a_column_A": [0.0, 0.0], "volume_per_cation_site_A3": 22.3, "by_element": {"Ga": {"coordination": 3.6, "bond_A": 1.946, "bader_charge_e": 1.7}, "Mg": {"coordination": 4.1, "bond_A": 2.065, "bader_charge_e": 1.71}, "W": {"coordination": 4.1, "bond_A": 1.909, "bader_charge_e": 2.53}, "N": {"coordination": 3.6, "bond_A": 1.95, "bader_charge_e": -1.72}}}, "r²SCAN": {"a_A": 3.323, "c_A": 4.708}, "PBEsol": {"a_A": 3.328, "c_A": 4.687}, "LDA": {"a_A": 3.299, "c_A": 4.638}, "gap_eV": {"r²SCAN+rVV10": 1.65, "r²SCAN": 1.65, "PBEsol": 1.37, "LDA": 1.38, "HSE06": 2.4}, "last_filled_and_first_empty_levels'_shifts_from_the_wurtzite_phase_eV": {"HSE06": [0.4, 0.2]}}, "rock salt": {"search": "PET-MAD relaxed 51 starts, of which 51 kept this phase, and r²SCAN+rVV10 refined 2.", "r²SCAN+rVV10": {"a_A": 4.223, "volume_per_cation_site_A3": 18.83, "by_element": {"Ga": {"coordination": 5.9, "bond_A": 2.105, "bader_charge_e": 1.76}, "Mg": {"coordination": 6.0, "bond_A": 2.175, "bader_charge_e": 1.73}, "W": {"coordination": 5.3, "bond_A": 1.999, "bader_charge_e": 2.62}, "N": {"coordination": 5.9, "bond_A": 2.107, "bader_charge_e": -1.77}}}, "r²SCAN": {"a_A": 4.232}, "PBEsol": {"a_A": 4.234}, "LDA": {"a_A": 4.195}, "gap_eV": {"r²SCAN+rVV10": 1.37, "r²SCAN": 1.34, "PBEsol": 0.76, "LDA": 0.81, "HSE06": 2.12}, "last_filled_and_first_empty_levels'_shifts_from_the_wurtzite_phase_eV": {"HSE06": [-0.04, -0.51]}}, "zinc blende": {"search": "PET-MAD relaxed 51 starts, of which 51 kept this phase, and r²SCAN+rVV10 refined 2.", "r²SCAN+rVV10": {"a_A": 4.509, "volume_per_cation_site_A3": 22.92, "by_element": {"Ga": {"coordination": 4.0, "bond_A": 1.945, "bader_charge_e": 1.65}, "Mg": {"coordination": 3.9, "bond_A": 2.038, "bader_charge_e": 1.69}, "W": {"coordination": 4.0, "bond_A": 1.87, "bader_charge_e": 2.47}, "N": {"coordination": 3.9, "bond_A": 1.948, "bader_charge_e": -1.67}}}, "r²SCAN": {"a_A": 4.518}, "PBEsol": {"a_A": 4.518}, "LDA": {"a_A": 4.476}, "gap_eV": {"r²SCAN+rVV10": 2.05, "r²SCAN": 2.06, "PBEsol": 1.63, "LDA": 1.72, "HSE06": 2.88}, "last_filled_and_first_empty_levels'_shifts_from_the_wurtzite_phase_eV": {"HSE06": [-0.09, 0.19]}}}, "r²SCAN+rVV10_structure_of_the_wurtzite_phase": {"cell_A": [[9.584, 0.0, 0.0], [0.0, 11.067, 0.0], [0.0, 0.0, 10.369]], "fractional_positions": {"Ga": "0.9999 0.9998 0.0012; 0.1656 0.2495 0.0024; 0.0009 0.1656 0.2512; 0.1643 0.4162 0.2525; 0.0000 0.9980 0.4982; 0.1659 0.2511 0.4971; 0.0004 0.1645 0.7495; 0.1600 0.4135 0.7526; 0.9999 0.5017 0.0022; 0.1651 0.7508 0.0021; 0.9991 0.6684 0.2503; 0.1650 0.9156 0.2513; 0.9998 0.5001 0.4969; 0.1663 0.7518 0.4962; 0.0005 0.6678 0.7505; 0.1670 0.9170 0.7501; 0.3328 0.9980 0.0023; 0.5000 0.2415 0.0042; 0.3310 0.1665 0.2515; 0.5016 0.4156 0.2500; 0.5001 0.2490 0.4874; 0.3251 0.1607 0.7526; 0.3259 0.5045 0.0053; 0.4991 0.7516 0.0032; 0.3341 0.6711 0.2519; 0.4999 0.9156 0.2512; 0.5007 0.7517 0.4973; 0.3327 0.6754 0.7521; 0.4985 0.9190 0.7509; 0.6674 0.9978 0.0017; 0.8347 0.2491 0.0025; 0.6680 0.1649 0.2500; 0.8331 0.4153 0.2495; 0.6668 0.9971 0.4975; 0.8342 0.2490 0.4979; 0.6739 0.1617 0.7519; 0.8407 0.4133 0.7521; 0.6749 0.5038 0.0047; 0.8358 0.7519 0.0027; 0.8349 0.9161 0.2502; 0.6685 0.5010 0.4887; 0.8330 0.7498 0.4986; 0.6672 0.6757 0.7518; 0.8345 0.9171 0.7499", "Mg": "0.3329 0.9988 0.4967; 0.3319 0.5016 0.4905; 0.6662 0.6684 0.2500", "W": "0.5003 0.4158 0.7487", "N": "0.0003 0.0017 0.1877; 0.1657 0.2506 0.1883; 0.9991 0.1653 0.4395; 0.1580 0.4140 0.4375; 0.0001 0.9997 0.6885; 0.1663 0.2504 0.6888; 0.0000 0.1670 0.9377; 0.1662 0.4167 0.9392; 0.9990 0.5001 0.1885; 0.1660 0.7490 0.1878; 0.9988 0.6655 0.4392; 0.1579 0.9140 0.4357; 0.0000 0.5006 0.6882; 0.1661 0.7494 0.6879; 0.0002 0.6661 0.9377; 0.1658 0.9163 0.9392; 0.3320 0.0011 0.1896; 0.4997 0.2484 0.1883; 0.3325 0.1742 0.4371; 0.5078 0.4138 0.4382; 0.3330 0.9998 0.6950; 0.4998 0.2540 0.6926; 0.3326 0.1673 0.9397; 0.4995 0.4156 0.9303; 0.3335 0.4995 0.1902; 0.4930 0.7538 0.1852; 0.3332 0.6748 0.4376; 0.5081 0.9143 0.4361; 0.3394 0.4969 0.6998; 0.4996 0.7513 0.6900; 0.3326 0.6666 0.9381; 0.5006 0.9174 0.9390; 0.6676 0.0003 0.1881; 0.8346 0.2485 0.1894; 0.6681 0.1652 0.4395; 0.8336 0.4153 0.4396; 0.6667 0.0001 0.6882; 0.8335 0.2500 0.6881; 0.6673 0.1667 0.9384; 0.8344 0.4158 0.9379; 0.6667 0.4921 0.1857; 0.8404 0.7541 0.1863; 0.6675 0.6656 0.4489; 0.8335 0.9163 0.4390; 0.6624 0.4970 0.6946; 0.8346 0.7503 0.6894; 0.6670 0.6669 0.9386; 0.8335 0.9175 0.9373"}}, "run_times": ["one phase's search with PET-MAD, and its r²SCAN+rVV10 relaxations in our DFT code, 6 runs (96 atoms): 99 to 188 s each on 8 vCPUs (AMD EPYC 9755, Intel Xeon).", "one route's r²SCAN+rVV10 relaxations and elastic bands in our DFT code, with starts and steps from PET-MAD (96 atoms): 1,097 s on 8 vCPUs (Intel Xeon 6975P-C).", "r²SCAN+rVV10 single points in our DFT code, with a search for lower electronic states and Bader charges (96 atoms): 823 s on 8 vCPUs (AMD EPYC 9755).", "the phases, bands and saddle relaxed again in r²SCAN, in our DFT code, with steps from PET-MAD (96 atoms): 799 s on 8 vCPUs (Intel Xeon 6975P-C).", "r²SCAN single points in our DFT code, with a search for lower electronic states (96 atoms): 449 s on 8 vCPUs (AMD EPYC 9755).", "the phases, bands and saddle relaxed again in PBEsol, in our DFT code, with steps from PET-MAD (96 atoms): 523 s on 8 vCPUs (AMD EPYC 9755).", "PBEsol single points in our DFT code, with a search for lower electronic states (96 atoms): 106 s on 8 vCPUs (AMD EPYC 9755).", "the phases, bands and saddle relaxed again in LDA, in our DFT code, with steps from PET-MAD (96 atoms): 531 s on 8 vCPUs (Intel Xeon 6975P-C).", "LDA single points in our DFT code, with a search for lower electronic states (96 atoms): 121 s on 8 vCPUs (AMD EPYC 9755).", "HSE06 single points in our DFT code, with a search for lower electronic states (96 atoms): 62 s on one H100."]}